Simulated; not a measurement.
{"material": "Ir(111) on HfO₂(210) (polar orthorhombic hafnia structure)", "family": "metal films on oxides and halides", "design": {"metal": "Ir(111)", "substrate": "o-HfO2(210)"}, "interface": "Ir(111) on HfO₂(210) (polar orthorhombic hafnia structure)", "metal_structure": "fcc", "model": "A clean film on a clean face, at 0 K. It is strained to a common cell with at least six of its atoms to a layer, and never to a smaller one or a multiple of that, even where the two lattices match, so it usually meets the face at many different sites. The work of adhesion is the work to part them, or twice the metal's surface energy if that is less. The contact angle follows from it by the Young–Dupré equation.", "method": "r²SCAN+rVV10 with PAW at 450 eV, in the DFT code. The learned potential PET-MAD searched for the face's reconstruction and the film's placing, and DFT relaxed the lowest that it found, with the ceramic's lower half held and the film's outer layers rigid. There is no dipole correction. Each material's crystal and surface energy, and an insulator's band edges, were calculated once beforehand, and aren't among this design's timed runs.", "check_against_measurements": {"summary": "The work of adhesion was compared with published wetting, mostly read at second hand (Harding 1970, Ogino 1973, Li 1992, Gladkikh 2015, and others). Nearly all is of liquid drops, whose works were divided by 0.78, the median ratio of the liquids' measured tensions to the calculated surface energies. On 46 pairs, changes were 0.73 J/m² off, against 0.84 for predicting none, but changes of substrate alone were no better than predicting none, and Fe, Co and Ni on silica came out about 1 J/m² too low. So the least change is supported only for a change of metal. A single contact angle, fitted to all pairs, does better, at 0.60. Pairs that reacted in the laboratory were left out, though some are allowed here, such as Ti on MgO. The angle was not scored, and the height and the barrier are unchecked. Three pairs that were found later, on Y₂O₃ and BaTiO₃, were missed by 0.4 to 0.6 J/m², and leave those figures nearly as they are. Only 16 of the listed crystals were compared, so the rest are unchecked, as are films of Sb, Bi and compounds.", "properties": {"work of adhesion": {"bar": "missed, with an error in a change of 0.73 J/m² where at most 0.45 was allowed, and 73% of signs right where 80% were needed", "least_change_taken_as_resolved": "0.8 J/m²"}}, "failed": {"a work of adhesion's change between two substrates": "an error in a change of 0.68 J/m², against a bar of 0.45 and 0.60 for predicting no change"}}, "known_limit": "The work to part is the strained film's, while the metal's surface energy is the unstrained one. The contact angle, the cap on the work of adhesion and any interface energy therefore mix the two, and may be biased where the strain changes the film's area by over 5%, as it does in this cell. The size of that bias wasn't calculated.", "work_of_adhesion_J_per_m2": 1.51, "work_to_part_J_per_m2": 1.51, "work_to_part_before_sides_relax_J_per_m2": 1.95, "work_to_part_by_PET_MAD_J_per_m2": 1.03, "given_back_as_sides_relax_J_per_m2": {"film": 0.06, "ceramic": 0.39}, "contact_angle_degrees": 119, "metal_surface_energy_J_per_m2": 2.91, "ceramic_surface_energy_mean_of_both_faces_J_per_m2": 1.91, "first_layer_above_highest_ceramic_atom_angstrom": 2.01, "first_layer_to_nearest_ceramic_atom": {"Ir–O": {"least_angstrom": 2.04, "mean_angstrom": 2.88, "film_atoms": 17, "film_atoms_near_the_least": 4, "near_means_within_angstrom": 0.35}, "Ir–Hf": {"least_angstrom": 2.71, "mean_angstrom": 3.25, "film_atoms": 17, "film_atoms_near_the_least": 4, "near_means_within_angstrom": 0.35}}, "in_the_top_angstrom_of_a_cell_of_the_bare_face": "4 O and 2 Hf", "area_angstrom2": 114.2, "film_principal_strains": [0.0632, -0.0076], "angle_as_laid_between_film_shortest_in_plane_bond_and_face_shortest_repeat_degrees": 14.0, "k_mesh": [3, 2, 1], "electron_barrier_with_HSE06_edges_eV": 3.45, "ceramic_HSE06_gap_on_its_mesh_eV": 6.14, "barrier_range_over_the_middle_atoms_eV": 1.05, "barrier_definition": "The bulk's HSE06 conduction edge, lined up on the electrostatic potential at the slab's middle atoms, less the slab's r²SCAN+rVV10 Fermi level. The range is the span of those atoms' line-ups. That span is between single sites of a thin, relaxed slab, and isn't the mean's error. In 173 test designs the innermost atoms alone moved the mean by at most about 0.25 eV.", "bulk_HSE06_and_r2SCAN_edges_seconds_on_16_CPUs": 103, "crystals": ["HfO₂ is indexed in Pca21, with a = 5.230 Å, b = 5.018 Å, c = 5.045 Å, as DFT relaxed it. It started from the Materials Project's entry mp-685097, which PET-MAD relaxed first."], "structure_relaxed_by_PET_MAD": {"cell_angstrom": [[0.0, -10.09, 0.0], [11.317, -5.045, 0.0], [0.0, 0.0, 28.385]], "elements": ["O", "O", "Hf", "Hf", "Hf", "Hf", "O", "O", "O", "O", "O", "O", "O", "O", "O", "O", "O", "O", "Hf", "Hf", "Hf", "Hf", "O", "O", "O", "O", "Hf", "Hf", "Hf", "Hf", "O", "O", "O", "O", "O", "O", "O", "O", "O", "O", "O", "O", "Hf", "Hf", "Hf", "Hf", "O", "O", "O", "O", "Hf", "Hf", "Hf", "Hf", "O", "O", "O", "O", "O", "O", "O", "O", "O", "O", "O", "O", "Hf", "Hf", "Hf", "Hf", "O", "O", "O", "O", "Hf", "Hf", "Hf", "Hf", "O", "O", "O", "O", "O", "O", "O", "O", "O", "O", "O", "O", "Hf", "Hf", "Hf", "Hf", "O", "O", "Ir", "Ir", "Ir", "Ir", "Ir", "Ir", "Ir", "Ir", "Ir", "Ir", "Ir", "Ir", "Ir", "Ir", "Ir", "Ir", "Ir", "Ir", "Ir", "Ir", "Ir", "Ir", "Ir", "Ir", "Ir", "Ir", "Ir", "Ir", "Ir", "Ir", "Ir", "Ir", "Ir", "Ir", "Ir", "Ir", "Ir", "Ir", "Ir", "Ir", "Ir", "Ir", "Ir", "Ir", "Ir", "Ir", "Ir", "Ir", "Ir", "Ir", "Ir", "Ir", "Ir", "Ir", "Ir", "Ir", "Ir", "Ir", "Ir", "Ir", "Ir", "Ir", "Ir", "Ir", "Ir", "Ir", "Ir", "Ir"], "positions_angstrom": [[10.199, -9.206, 5.508], [10.199, -14.25, 5.508], [0.212, -8.022, 6.302], [0.212, -2.978, 6.302], [5.941, -9.956, 6.146], [5.941, -4.911, 6.146], [4.4, -8.933, 5.5], [4.4, -3.888, 5.5], [7.528, -8.741, 6.277], [7.528, -3.696, 6.277], [7.642, -6.174, 6.505], [7.642, -11.219, 6.505], [1.828, -9.152, 6.467], [1.828, -4.107, 6.467], [1.839, -6.641, 6.583], [1.839, -1.596, 6.583], [5.186, -6.652, 6.861], [5.186, -11.697, 6.861], [3.476, -7.803, 6.874], [3.476, -2.758, 6.874], [9.126, -9.978, 7.008], [9.126, -4.933, 7.008], [10.366, -6.66, 7.223], [10.366, -11.705, 7.223], [5.681, -9.193, 7.959], [5.681, -4.148, 7.959], [7.016, -7.485, 7.928], [7.016, -12.53, 7.928], [1.586, -10.247, 8.193], [1.586, -5.202, 8.193], [11.048, -9.111, 8.012], [11.048, -14.156, 8.012], [3.173, -8.876, 8.583], [3.173, -3.831, 8.583], [3.252, -6.34, 8.79], [3.252, -11.385, 8.79], [8.513, -8.822, 8.686], [8.513, -13.867, 8.686], [8.553, -6.32, 8.994], [8.553, -11.365, 8.994], [0.805, -6.847, 9.258], [0.805, -1.802, 9.258], [10.24, -7.563, 9.221], [10.24, -12.608, 9.221], [4.739, -10.086, 9.523], [4.739, -5.041, 9.523], [5.848, -6.874, 9.529], [5.848, -11.919, 9.529], [1.327, -9.364, 10.23], [1.334, -4.315, 10.245], [2.474, -7.616, 10.306], [2.481, -2.565, 10.301], [8.336, -10.074, 10.58], [8.35, -5.019, 10.575], [6.464, -9.343, 10.552], [6.465, -4.304, 10.563], [9.984, -8.82, 10.84], [9.99, -13.852, 10.848], [10.104, -6.292, 11.062], [10.087, -11.338, 11.082], [4.007, -8.86, 11.031], [4.013, -3.818, 11.05], [4.105, -6.341, 11.245], [4.094, -11.384, 11.23], [7.604, -6.635, 11.82], [7.565, -11.686, 11.788], [5.74, -7.646, 11.584], [5.727, -2.606, 11.605], [0.278, -10.064, 11.878], [0.276, -5.032, 11.857], [1.596, -6.666, 11.901], [1.594, -1.654, 11.901], [8.256, -9.297, 12.645], [8.283, -4.248, 12.628], [9.471, -7.532, 12.668], [9.412, -12.557, 12.704], [3.809, -10.208, 12.855], [3.879, -5.191, 12.899], [2.054, -9.142, 12.875], [2.117, -4.142, 12.985], [5.438, -9.071, 13.16], [5.522, -4.042, 13.207], [5.505, -6.544, 13.336], [5.39, -11.571, 13.366], [10.963, -8.749, 13.232], [10.928, -13.778, 13.258], [10.99, -6.267, 13.511], [10.948, -11.314, 13.516], [2.99, -6.463, 14.264], [2.762, -1.185, 14.318], [1.227, -7.508, 13.775], [1.258, -2.489, 13.804], [6.982, -10.412, 13.732], [7.082, -5.413, 13.724], [8.418, -6.935, 14.304], [8.191, -12.004, 14.28], [14.225, -18.748, 16.386], [13.654, -16.006, 16.319], [12.927, -13.389, 16.42], [12.201, -20.791, 16.414], [11.519, -18.189, 16.405], [16.865, -19.33, 16.35], [16.294, -16.632, 16.385], [15.604, -13.968, 16.395], [14.846, -21.394, 16.259], [19.548, -19.881, 16.384], [18.988, -17.194, 16.29], [18.226, -14.53, 16.368], [17.495, -22.004, 16.391], [10.906, -15.453, 16.361], [21.615, -17.82, 16.416], [20.928, -25.216, 16.397], [20.18, -22.517, 16.275], [13.768, -20.28, 18.521], [13.098, -17.594, 18.506], [12.454, -14.987, 18.505], [11.789, -12.281, 18.555], [11.101, -19.696, 18.573], [16.391, -20.873, 18.488], [15.768, -18.2, 18.534], [15.116, -15.526, 18.527], [14.472, -12.835, 18.536], [19.072, -21.452, 18.521], [18.443, -18.756, 18.486], [17.8, -16.124, 18.496], [17.103, -23.551, 18.571], [21.715, -22.068, 18.504], [21.136, -19.388, 18.539], [20.43, -16.71, 18.535], [19.782, -24.085, 18.506], [13.311, -21.828, 20.672], [12.646, -19.157, 20.672], [11.98, -16.486, 20.672], [11.314, -13.816, 20.672], [10.648, -11.145, 20.672], [15.974, -22.422, 20.672], [15.308, -19.751, 20.672], [14.643, -17.08, 20.672], [13.977, -14.409, 20.672], [18.637, -23.015, 20.672], [17.971, -20.344, 20.672], [17.306, -17.674, 20.672], [16.64, -15.003, 20.672], [21.3, -23.609, 20.672], [20.634, -20.938, 20.672], [19.968, -18.267, 20.672], [19.303, -15.596, 20.672], [14.199, -18.663, 22.885], [13.533, -15.992, 22.885], [12.868, -13.321, 22.885], [12.202, -20.74, 22.885], [11.536, -18.069, 22.885], [16.862, -19.256, 22.885], [16.196, -16.585, 22.885], [15.53, -13.915, 22.885], [14.865, -21.334, 22.885], [19.525, -19.85, 22.885], [18.859, -17.179, 22.885], [18.193, -14.508, 22.885], [17.528, -21.927, 22.885], [10.87, -15.398, 22.885], [21.522, -17.772, 22.885], [20.856, -25.191, 22.885], [20.19, -22.52, 22.885]]}, "structure_relaxed_by_DFT": {"cell_angstrom": [[0.0, -10.09, 0.0], [11.317, -5.045, 0.0], [0.0, 0.0, 28.385]], "elements": ["O", "O", "Hf", "Hf", "Hf", "Hf", "O", "O", "O", "O", "O", "O", "O", "O", "O", "O", "O", "O", "Hf", "Hf", "Hf", "Hf", "O", "O", "O", "O", "Hf", "Hf", "Hf", "Hf", "O", "O", "O", "O", "O", "O", "O", "O", "O", "O", "O", "O", "Hf", "Hf", "Hf", "Hf", "O", "O", "O", "O", "Hf", "Hf", "Hf", "Hf", "O", "O", "O", "O", "O", "O", "O", "O", "O", "O", "O", "O", "Hf", "Hf", "Hf", "Hf", "O", "O", "O", "O", "Hf", "Hf", "Hf", "Hf", "O", "O", "O", "O", "O", "O", "O", "O", "O", "O", "O", "O", "Hf", "Hf", "Hf", "Hf", "O", "O", "Ir", "Ir", "Ir", "Ir", "Ir", "Ir", "Ir", "Ir", "Ir", "Ir", "Ir", "Ir", "Ir", "Ir", "Ir", "Ir", "Ir", "Ir", "Ir", "Ir", "Ir", "Ir", "Ir", "Ir", "Ir", "Ir", "Ir", "Ir", "Ir", "Ir", "Ir", "Ir", "Ir", "Ir", "Ir", "Ir", "Ir", "Ir", "Ir", "Ir", "Ir", "Ir", "Ir", "Ir", "Ir", "Ir", "Ir", "Ir", "Ir", "Ir", "Ir", "Ir", "Ir", "Ir", "Ir", "Ir", "Ir", "Ir", "Ir", "Ir", "Ir", "Ir", "Ir", "Ir", "Ir", "Ir", "Ir", "Ir"], "positions_angstrom": [[10.199, -9.206, 5.508], [10.199, -14.25, 5.508], [0.212, -8.022, 6.302], [0.212, -2.978, 6.302], [5.941, -9.956, 6.146], [5.941, -4.911, 6.146], [4.4, -8.933, 5.5], [4.4, -3.888, 5.5], [7.528, -8.741, 6.277], [7.528, -3.696, 6.277], [7.642, -6.174, 6.505], [7.642, -11.219, 6.505], [1.828, -9.152, 6.467], [1.828, -4.107, 6.467], [1.839, -6.641, 6.583], [1.839, -1.596, 6.583], [5.186, -6.652, 6.861], [5.186, -11.697, 6.861], [3.476, -7.803, 6.874], [3.476, -2.758, 6.874], [9.126, -9.978, 7.008], [9.126, -4.933, 7.008], [10.366, -6.66, 7.223], [10.366, -11.705, 7.223], [5.681, -9.193, 7.959], [5.681, -4.148, 7.959], [7.016, -7.485, 7.928], [7.016, -12.53, 7.928], [1.586, -10.247, 8.193], [1.586, -5.202, 8.193], [11.048, -9.111, 8.012], [11.048, -14.156, 8.012], [3.173, -8.876, 8.583], [3.173, -3.831, 8.583], [3.252, -6.34, 8.79], [3.252, -11.385, 8.79], [8.513, -8.822, 8.686], [8.513, -13.867, 8.686], [8.553, -6.32, 8.994], [8.553, -11.365, 8.994], [0.805, -6.847, 9.258], [0.805, -1.802, 9.258], [10.24, -7.563, 9.221], [10.24, -12.608, 9.221], [4.739, -10.086, 9.523], [4.739, -5.041, 9.523], [5.848, -6.874, 9.529], [5.848, -11.919, 9.529], [1.33, -9.368, 10.215], [1.343, -4.317, 10.232], [2.479, -7.617, 10.301], [2.486, -2.561, 10.295], [8.338, -10.067, 10.57], [8.356, -5.013, 10.57], [6.463, -9.346, 10.548], [6.467, -4.306, 10.559], [9.992, -8.822, 10.824], [10.0, -13.849, 10.841], [10.119, -6.287, 11.048], [10.091, -11.334, 11.072], [4.009, -8.852, 11.018], [4.02, -3.808, 11.048], [4.109, -6.331, 11.249], [4.098, -11.376, 11.22], [7.62, -6.636, 11.787], [7.57, -11.69, 11.76], [5.751, -7.627, 11.579], [5.739, -2.592, 11.598], [0.285, -10.054, 11.873], [0.288, -5.035, 11.842], [1.593, -6.67, 11.879], [1.598, -1.648, 11.887], [8.257, -9.287, 12.615], [8.301, -4.243, 12.609], [9.476, -7.528, 12.641], [9.418, -12.544, 12.694], [3.804, -10.196, 12.831], [3.904, -5.167, 12.898], [2.053, -9.132, 12.832], [2.126, -4.14, 12.956], [5.433, -9.053, 13.128], [5.561, -4.022, 13.192], [5.539, -6.526, 13.336], [5.381, -11.555, 13.371], [10.971, -8.739, 13.19], [10.932, -13.762, 13.242], [10.99, -6.249, 13.517], [10.963, -11.303, 13.514], [3.013, -6.454, 14.211], [2.742, -1.166, 14.266], [1.237, -7.512, 13.76], [1.247, -2.499, 13.789], [6.964, -10.367, 13.715], [7.109, -5.387, 13.728], [8.423, -6.952, 14.262], [8.18, -11.971, 14.244], [14.23, -18.765, 16.294], [13.65, -16.027, 16.246], [12.915, -13.432, 16.339], [12.189, -20.813, 16.319], [11.534, -18.213, 16.314], [16.864, -19.356, 16.25], [16.288, -16.653, 16.27], [15.605, -13.978, 16.303], [14.837, -21.42, 16.204], [19.585, -19.867, 16.295], [18.99, -17.221, 16.23], [18.238, -14.564, 16.293], [17.468, -22.066, 16.294], [10.891, -15.495, 16.251], [21.607, -17.854, 16.319], [20.922, -25.215, 16.307], [20.173, -22.544, 16.218], [13.763, -20.294, 18.428], [13.103, -17.615, 18.404], [12.419, -15.018, 18.416], [11.783, -12.285, 18.45], [11.09, -19.722, 18.483], [16.404, -20.879, 18.39], [15.77, -18.19, 18.431], [15.112, -15.535, 18.423], [14.471, -12.838, 18.433], [19.061, -21.459, 18.412], [18.436, -18.77, 18.386], [17.769, -16.151, 18.411], [17.102, -23.546, 18.471], [21.731, -22.055, 18.405], [21.128, -19.394, 18.444], [20.433, -16.708, 18.432], [19.792, -24.086, 18.412], [13.308, -21.837, 20.564], [12.643, -19.166, 20.564], [11.977, -16.495, 20.564], [11.311, -13.824, 20.564], [10.646, -11.154, 20.564], [15.971, -22.43, 20.564], [15.306, -19.76, 20.564], [14.64, -17.089, 20.564], [13.974, -14.418, 20.564], [18.634, -23.024, 20.564], [17.968, -20.353, 20.564], [17.303, -17.682, 20.564], [16.637, -15.011, 20.564], [21.297, -23.617, 20.564], [20.631, -20.947, 20.564], [19.966, -18.276, 20.564], [19.3, -15.605, 20.564], [14.196, -18.671, 22.778], [13.53, -16.001, 22.778], [12.865, -13.33, 22.778], [12.199, -20.749, 22.778], [11.533, -18.078, 22.778], [16.859, -19.265, 22.778], [16.193, -16.594, 22.778], [15.528, -13.923, 22.778], [14.862, -21.342, 22.778], [19.522, -19.858, 22.778], [18.856, -17.188, 22.778], [18.19, -14.517, 22.778], [17.525, -21.936, 22.778], [10.868, -15.407, 22.778], [21.519, -17.781, 22.778], [20.853, -25.2, 22.778], [20.188, -22.529, 22.778]]}, "run_times": ["search of a film's placings with PET-MAD (164 atoms): 119 s on 16 vCPUs (AMD EPYC).", "r²SCAN+rVV10 relaxation of a slab, 5 runs (68 to 164 atoms): 49 to 619 s each on 16 vCPUs (AMD EPYC, Intel Xeon).", "r²SCAN+rVV10 levels of a slab (164 atoms): 144 s on 16 vCPUs (AMD EPYC)."]}